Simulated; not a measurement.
{"formula": "Sb2Te3", "space_group": "C2/m", "property": "band gap", "method": {"name": "HSE06, without phonons or spin–orbit coupling, but for the values that name the coupling", "program": "dft"}, "notes": ["HSE06's band edges were sought on its k-mesh, at points where the ground state's bands lie at or near their edges, and where its own levels pointed to a narrower gap. So a place that symmetry doesn't fix is usually taken from those bands, and is only rough.", "The change that spin–orbit coupling makes to the gap is from HSE06 made self-consistent with it.", "In our tests on 16 gaps under 4 eV, HSE06 with the coupling was 0.2 eV narrower than measured on average, and it can be 1 eV narrower in an ionic crystal.", "Coordinates of k are in the reciprocal axes of the conventional cell.", "The remaining notes are on the crystal's structure and ground state.", "The ground state's two gaps alone don't show whether spin–orbit coupling has inverted the bands."], "caution": "Some of these results are doubtful; see the notes after them.", "structure": {"cell": {"a": 15.461, "b": 4.247, "c": 10.174, "beta": 95.43}, "sites": [["Sb", "4i", 0.0184, 0, 0.2856], ["Sb", "4i", 0.2352, 0, 0.6836], ["Te", "4i", 0.1697, 0, 0.1455], ["Te", "4i", 0.3638, 0, 0.5035], ["Te", "4i", 0.427, 0, 0.138]], "relaxed_in": "r²SCAN+rVV10", "starting_structure": "a calculated one from the Materials Project"}, "values": {"band_gap_eV": 0.52, "gap_type": "indirect", "valence_top_at": "near k = (0.52, 0, −0.05)", "conduction_bottom_at": "near k = (0.05, 0, 0.2)", "least_direct_gap_eV": 0.61, "least_direct_gap_at": "near k = (0.05, 0, 0.2)", "band_gap_with_spin_orbit_eV": 0.39, "least_direct_gap_with_spin_orbit_eV": 0.48}, "measured": ["Measured on Sb2Te3 (phase not stated): band gap 0.3 eV (thermal gap, slowly crystallized samples; zero gap also reported).", "Measured on Sb2Te3 (tetradymite, R-3m): band gap 0.3 eV (298 K).", "Measured on Sb2Te3 (phase not stated): band gap 0.3 eV (approximate value, p-type)."], "ground_state": {"method": "r²SCAN+rVV10", "program": "dft", "energy_above_hull_meV_per_atom": 41, "band_gap_eV": 0.33, "band_gap_with_spin_orbit_eV": 0.22, "magnetic_order": "none"}, "notes_on_the_results": {"notes": ["At their nearest, the two edges' k-points lie 0.23 Å⁻¹ apart.", "In so narrow a gap the coupling may have inverted the bands, which this calculation doesn't check.", "The remaining notes are on the crystal's structure and ground state.", "The crystal lies 41 meV per atom above another structure of this formula, a measured one (COD 9007590) in space group R-3m, whose strongest bonds, judged by their lengths, form layers."], "on_the_method": {"known_error": "In our tests on 27 semiconductors to which it gave under 1 eV, HSE06 missed the measured gap by 0.2 eV on average."}}, "run_times": {"this_property": ["HSE06 single point with band energies, 3 runs (10 atoms, bands at 10 k-points): from 1.7 min (15 k-points) to 5.0 min (60 k-points) on 16 vCPUs (AMD EPYC), summing to 9.1 min.", "HSE06+SOC single point with band energies, 4 runs (10 atoms, 30 k-points): from 7.7 min (bands at 3 k-points) to 22 min (bands at 11 k-points) on 32 vCPUs (AMD EPYC), summing to 61 min.", "Together these used 35 vCPU-hours."]}}